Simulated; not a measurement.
{"formula": "Tl2InVCl6", "space_group": "P-1", "property": "Bader charges", "method": {"name": "r²SCAN+U+rVV10 (U = 1 eV on V), with Bader's analysis of the density", "program": "our DFT code", "known_error": "In our tests on over 100 crystals, our DFT code's and VASP's mean charges of an element differed by 0.01 e in the median, and by about 0.3 e at most, in perchlorates, where our DFT code's match a calculation with all the electrons."}, "notes": ["A Bader charge is not an oxidation state: in a salt it's usually smaller, and in an alloy it also counts how the atoms share the space.", "Our own script averages the atoms' charges, and gives any maximum of the density on a bond between two like atoms of a non-metal or metalloid to those atoms.", "The values leave out spin–orbit coupling.", "The remaining notes are on the crystal's structure and ground state.", "The crystal's structure is within 0.1 Å of space group R-3.", "In our tests on five chlorides and bromides, the gap in r²SCAN with a U was up to 1.5 eV too narrow.", "r²SCAN+U+rVV10 can choose the wrong magnetic order, or give one to a crystal that really has none.", "With a U, an order of the d orbitals can distort a crystal far more than it really does."], "values": {"mean_charges_e": {"Tl": 0.77, "In": 0.84, "V": 1.77, "Cl": -0.69}, "mean_basin_volumes_Å3": {"Tl": 32.3, "In": 27.9, "V": 9.3, "Cl": 29.0}}, "structure": {"cell": {"a": 6.877, "b": 6.949, "c": 6.952, "alpha": 68.17, "beta": 68.23, "gamma": 68.52}, "sites": [["Tl", "2i", 0.2476, 0.2514, 0.2484], ["In", "1a", 0, 0, 0], ["V", "1h", 0.5, 0.5, 0.5], ["Cl", "2i", 0.1869, 0.6806, 0.3665], ["Cl", "2i", 0.3129, 0.6313, 0.8131], ["Cl", "2i", 0.3707, 0.1857, 0.6819]], "relaxed_in": "r²SCAN+U+rVV10 (U = 1 eV on V)", "starting_structure": "a calculated one from the Alexandria database"}, "ground_state": {"method": "r²SCAN+U+rVV10", "program": "our DFT code", "energy_above_hull_meV_per_atom": 99, "magnetic_order": "antiferromagnetic"}, "notes_on_the_results": {"notes": ["The remaining notes are on the crystal's structure and ground state.", "The crystal's relaxation began in space group R-3 with 10 atoms in the primitive cell, and didn't keep that symmetry."]}, "run_times": {"this_property": ["Our DFT code, r²SCAN+U+rVV10 single point with Bader charges (20 atoms, 84 k-points, spin-polarised): 88 s on 16 vCPUs (Intel Xeon)."]}}